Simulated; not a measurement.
{"formula": "C10H8Cl2Fe", "space_group": "C2/c", "property": "orbital make-up of the electronic states", "method": {"name": "r²SCAN+rVV10, with Löwdin's projections of the states", "program": "our DFT code", "known_error": "In our tests on 61 crystals, our DFT code and VASP agreed within 0.05 eV on a centre and 1 point on a share nine times in ten, but another choice of orbitals often changes a share by 10 to 60% of itself, and typically moves a centre by 0.1 eV, or by 0.3 for an early metal's d and 0.7 for a metal's p."}, "notes": ["Our DFT code projects the states on free atoms' orbitals, made orthogonal by Löwdin's method, and our own script averages over energy, so counts and shares are approximate.", "A shell's centre is the mean energy of the middle 80% of its filled states, over all its element's atoms, and its marks are the means around their 10% and 90% points. Its count includes its share of the bonds, so a formally empty shell has one too.", "Energies are from the valence-band top, and states are counted down to −12 eV, or −17 for C 2p and Cl 3p. A shell may have gaps between its marks, so its centre is a mean and needn't be a level. Weight in a distant band can pull a mark far out, and the centre too.", "The shares of the highest filled and the lowest empty state are means over any states that are degenerate with them. Those within 0.3 eV can differ, since a flatter band nearby can outweigh that state.", "The rest of the states lies in shells that aren't named, such as most elements' outer s, or in no orbital, as between the atoms. Most metals' empty p shells aren't projected on, so their neighbours' counts and shares take in part of that weight.", "The remaining notes are on the crystal's structure and ground state.", "In a crystal of molecules, the gap in r²SCAN+rVV10 was typically 35 to 45% narrower than by G₀W₀ in our tests."], "values": {"filled_shells": {"Fe 3d": {"electrons_per_atom": 6.7, "centre_eV": -0.6, "lower_mark_eV": -3.7, "upper_mark_eV": 0.0}, "C 2p": {"electrons_per_atom": 3.0, "centre_eV": null, "lower_mark_eV": null, "upper_mark_eV": -1.8}, "H 1s": {"electrons_per_atom": 0.7, "centre_eV": -7.04, "lower_mark_eV": -9.6, "upper_mark_eV": -4.9}, "Cl 3p": {"electrons_per_atom": 5.1, "centre_eV": -4.16, "lower_mark_eV": -7.7, "upper_mark_eV": -2.2}}, "shares_within_0.3_eV_of_the_valence_band_top_percent": {"Fe 3d": 80, "C 2p": 17, "Cl 3p": 2, "the rest": 1}, "shares_within_0.3_eV_of_the_conduction_band_bottom_percent": {"Fe 3d": 54, "C 2p": 38, "Cl 3p": 2, "H 1s": 1, "the rest": 5}, "shares_of_the_highest_filled_state_percent": {"Fe 3d": 80, "C 2p": 15, "Cl 3p": 3, "the rest": 1}, "shares_of_the_lowest_empty_state_percent": {"Fe 3d": 57, "C 2p": 37, "H 1s": 2, "the rest": 5}}, "structure": {"cell": {"a": 13.301, "b": 7.305, "c": 9.571, "beta": 110.13}, "sites": [["Fe", "4e", 0, 0.2061, 0.25], ["C", "8f", 0.0926, 0.2542, 0.4652], ["C", "8f", 0.1033, 0.0688, 0.4254], ["C", "8f", 0.1243, 0.3665, 0.3658], ["C", "8f", 0.1409, 0.0688, 0.3024], ["C", "8f", 0.1536, 0.254, 0.2644], ["H", "8f", 0.0654, 0.3029, 0.5527], ["H", "8f", 0.0838, 0.0506, 0.9775], ["H", "8f", 0.1544, 0.0504, 0.7445], ["H", "8f", 0.1788, 0.3018, 0.175], ["Cl", "8f", 0.1329, 0.3979, 0.8734]], "relaxed_in": "r²SCAN+rVV10", "starting_structure": "a measured one from the Crystallography Open Database"}, "ground_state": {"method": "r²SCAN+rVV10", "program": "our DFT code", "energy_above_hull_meV_per_atom": 284, "magnetic_order": "none"}, "notes_on_the_results": {"notes": ["Part of C 2p lies far down, among the s bands, which pull its lower mark down to −10.9 eV, and can pull its centre too, which comes out at −5.71 eV, so neither is given as a value."]}, "run_times": {"this_property": ["Our DFT code, r²SCAN+rVV10 single point with density of states (42 atoms, 48 k-points, 567-point k-mesh for the density of states): 64 s on 16 vCPUs (AMD EPYC)."]}}